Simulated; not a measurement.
{"formula": "Na3YNp2S6", "space_group": "C2/m", "property": "orbital make-up of the electronic states", "method": {"name": "r²SCAN, with Löwdin's projections of the states", "program": "our DFT code", "known_error": "In our tests on 61 crystals, our DFT code and VASP agreed within 0.05 eV on a centre and 1 point on a share nine times in ten, but another choice of orbitals often changes a share by 10 to 60% of itself, and typically moves a centre by 0.1 eV, or by 0.3 for an early metal's d and 0.7 for a metal's p."}, "notes": ["Our DFT code projects the states on free atoms' orbitals, made orthogonal by Löwdin's method, and our own script averages over energy, so counts and shares are approximate.", "A shell's centre is the mean energy of the middle 80% of its filled states, over all its element's atoms, and its marks are the means around their 10% and 90% points. Its count includes its share of the bonds, so a formally empty shell has one too.", "In reality the 5f states of Np are much changed by spin–orbit coupling and by correlation, which are left out, so their figures are only a rough guide.", "The shares of the highest filled and the lowest empty state are means over any states that are degenerate with them. Those within 0.3 eV can differ, since a flatter band nearby can outweigh that state.", "The rest of the states lies in shells that aren't named, such as most elements' outer s, or in no orbital, as between the atoms. Most metals' empty p shells aren't projected on, so their neighbours' counts and shares take in part of that weight.", "The d shells of Y and Np are wide enough to take in part of the neighbours' states, so their weight in the filled states can be too high.", "The remaining notes are on the crystal's structure and ground state.", "A partly filled 5f shell has several states in r²SCAN, and a calculation can end in one that is up to 0.1 eV per atom above the lowest, with another gap and another ranking of the magnetic orders.", "The ground state's moments on neptunium are the spins alone, without the orbital moments that spin–orbit coupling brings. The real moments on neptunium, and their order, may be quite different, or they may vanish.", "r²SCAN puts the filled 5f levels of neptunium too high and the empty ones too low, so the real gap may be much wider than r²SCAN's.", "With spin–orbit coupling a gap in r²SCAN is usually too narrow, so it needn't be nearer the real one than the gap without.", "r²SCAN can choose the wrong magnetic order, or give one to a crystal that really has none."], "caution": "The crystal's structure or ground state is in some doubt; see the notes after the results.", "values": {"filled_shells": {"Y 4d": {"electrons_per_atom": 1.7, "centre_eV": null, "lower_mark_eV": null, "upper_mark_eV": -2.3}, "Np 6d": {"electrons_per_atom": 2.0, "centre_eV": null, "lower_mark_eV": null, "upper_mark_eV": -2.7}, "Np 5f": {"electrons_per_atom": 4.2, "centre_eV": -0.73, "lower_mark_eV": -2.3, "upper_mark_eV": -0.3}, "S 3p": {"electrons_per_atom": 4.8, "centre_eV": -3.35, "lower_mark_eV": -4.5, "upper_mark_eV": -2.5}}, "shares_within_0.3_eV_of_the_valence_band_top_percent": {"Np 5f": 77, "S 3p": 17, "Np 6d": 2, "Y 4d": 2, "the rest": 1}, "shares_within_0.3_eV_of_the_conduction_band_bottom_percent": {"Np 6d": 51, "Y 4d": 23, "S 3p": 11, "Np 5f": 5, "the rest": 10}, "shares_of_the_highest_filled_state_percent": {"Np 5f": 68, "S 3p": 29, "Np 6d": 2, "the rest": 1}, "shares_of_the_lowest_empty_state_percent": {"Np 6d": 56, "Y 4d": 24, "S 3p": 9, "the rest": 11}, "other_spins_edge_below_the_valence_band_top_eV": 2.15, "other_spins_edge_above_the_conduction_band_bottom_eV": 0.41, "top_and_bottom_have_opposite_spins": false}, "structure": {"cell": {"a": 7.037, "b": 12.189, "c": 7.011, "beta": 109.55}, "sites": [["Na", "2a", 0, 0, 0], ["Na", "4g", 0, 0.3336, 0], ["Y", "2d", 0, 0.5, 0.5], ["Np", "4h", 0, 0.1667, 0.5], ["S", "4i", 0.25, 0, 0.7304], ["S", "8j", 0.2405, 0.3366, 0.7313]], "relaxed_in": "r²SCAN", "starting_structure": "a calculated one from the Alexandria database"}, "ground_state": {"method": "r²SCAN", "program": "our DFT code", "energy_above_hull_meV_per_atom": null, "magnetic_order": "ferromagnetic", "kind_of_order_is_decided_in_this_method": false}, "notes_on_the_results": {"notes": ["Part of Y 4d lies far down, among the s bands, which pull its lower mark down to −12.3 eV, and can pull its centre too, which comes out at −4.43 eV, so neither is given as a value.", "Part of Np 6d lies far down, among the s bands, which pull its lower mark down to −13.1 eV, and can pull its centre too, which comes out at −5.05 eV, so neither is given as a value.", "Energies are from the valence-band top, and states are counted down to −12 eV, or −17 for Y 4d, Np 6d and S 3p. A shell may have gaps between its marks, so its centre is a mean and needn't be a level. Weight in a distant band can pull a mark far out, and the centre too.", "The remaining notes are on the crystal's structure and ground state.", "The magnetic order is undecided, since the lowest states are too close to rank with confidence.", "The gap depends on the order: in r²SCAN and on the same k-points, another state, with opposed spins and no net moment, has a gap that is 0.28 eV wider.", "A run with spin–orbit coupling can settle in several states, so it was started both afresh and from the saved density of a run without the coupling. The start from the density gives the values with the coupling, since it ended 170 meV per Np atom below the fresh start, which had a gap of 0.10 eV. These starts can't rule out a still lower state. Each run that read the density was on our DFT code, and its time includes a repeat of the run that saved it."]}, "run_times": {"this_property": ["Our DFT code, r²SCAN single point with density of states (12 atoms, 5×5×5 k-mesh, 900-point k-mesh for the density of states, spin-polarised): 3.2 min on 16 vCPUs (Intel Xeon)."]}}